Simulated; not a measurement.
{"material": "In₀.₂₅Al₀.₇₅N/Al₀.₈₁₂₅Ga₀.₁₈₇₅N on GaN(0001)", "family": "junctions of wurtzite nitrides and oxides", "design": {"substrate": "GaN", "face": "0001", "first": "In0.25Al0.75N", "second": "Al0.8125Ga0.1875N"}, "junction": "In₀.₂₅Al₀.₇₅N/Al₀.₈₁₂₅Ga₀.₁₈₇₅N on GaN(0001)", "substrate": "GaN", "face": "0001", "method": "VASP 6.6.1, with our DFT code for larger cells. Each layer is strained to the substrate's lattice and relaxed in r²SCAN+rVV10. Its band edges are HSE06's, plus the shift that spin–orbit coupling gives the valence edge in r²SCAN. A superlattice of the two, relaxed in r²SCAN, lines them up. An alloy's conduction edge is the centre of its lowest unfolded valley. For the first layer, our DFT code then relaxed the small cell and several random ones of 256 atoms in r²SCAN+rVV10, under the same strain, and calculated their levels in HSE06. The random cells' mean edges take the place of the small cell's. They are lined up with that cell by the mean potential at their atoms. The two programs' energies are matched at the small cell's highest filled and lowest empty levels, and our DFT code's unfolded weights are scaled to match VASP's in the small cell. The superlattice, the spin–orbit shift and the structures that are shown are the small cell's.", "check_against_measurements": {"summary": "Against ten measured wurtzite junctions, all with GaN or ZnO as one side, changes in the barrier for holes were worse than predicting none. That comes from ScAlN on GaN, which missed a second-hand value (Jin et al., 2020, as quoted by Lonergan et al., 2026) by 0.79 eV. Our DFT code gives the same barrier within 0.01, and the cause is unchecked. Scandium was left out of these rules after that was seen. The other nine missed by 0.07 on average, where their measured barriers average only 0.11 and none is over 0.25, so they miss the bar too. Of four barriers for electrons, two came out at about half the measured value, and one at over twice it. Larger barriers are unchecked, and the gaps weren't scored.", "properties": {"barrier for electrons": {"bar": "missed, with only four measured junctions against the six needed, which were 0.18 eV off on barriers that average 0.33", "least_change_taken_as_resolved": "0.35 eV"}, "barrier for holes": {"bar": "missed, with an error in a change of 0.25 eV, or 0.09 without one junction with scandium, where predicting no change has 0.17 and the bar is half of that", "least_change_taken_as_resolved": "0.35 eV"}}, "failed": {"barrier for holes, counting one junction with scandium, which was then left out of the family": "an error in a change of 0.25 eV, against a bar of 0.09 and 0.17 for predicting no change"}}, "limits": "The atoms are at rest and the interfaces abrupt. Each layer is taken as coherent and uniform, whether or not it could be grown so. This method's gaps are mostly too small, by up to about 0.3 eV in cubic III–V compounds, 0.5 in cubic II–VI ones and 0.9 in ZnO, so it can close a narrow gap that is really open. On this polar face the layers' polarisation gives them fields. The barriers are the steps at the interfaces, without those. In the first layer, the small cell lines indium up in a chain, which tends to lift and split its top valence levels. That is why the edges are from larger cells. The splitting and the structures that are shown, the superlattice's too, have the chain, and aren't the random alloy's. The random cells' standard errors are only from the scatter between them, and their edges aren't known to have converged with their size. In the first layer, the highest level of some random cells is a tail state with little of Γ's weight, and their band itself lies lower. The alloy of the second layer has only its small cell. An alloy's small cell can split its top valence bands without any strain, which lifts its valence edge. The small cell also mixes the valleys, so the conduction edge can lie 0.3 eV or more above the cell's lowest level, and is then uncertain by about 0.1. The line-up is the mean over two cuts of the alloy's cell, of which the first is shown. The check against measurements was made without the larger cells, so it doesn't test that step.", "definition": "A barrier is the step in energy that a carrier meets in passing from the first layer into the second, as the mean of the superlattice's two interfaces. For electrons it is the second layer's conduction edge less the first's, and for holes the first layer's valence edge less the second's.", "barriers_eV": {"HSE06": {"electrons": 0.986, "holes": 0.125}, "HSE06 with spin–orbit coupling": {"electrons": 0.986, "holes": 0.123}}, "alignment_as_calculated": "of type I, with both carriers in the first layer, though its smaller barrier is near enough to zero for the method's error to change the type", "fields_along_0001_in_the_superlattices_layers_MV_per_cm": [-3.6, 4.3], "first_layer": {"material": "In0.25Al0.75N", "cell": "one special quasirandom structure of 32 atoms, and 12 random cells of 256 for its edges", "unstrained_a_by_Vegards_law_A": 3.212, "mean_strain_in_plane_percent": -0.93, "strain_along_growth_axis_percent": 0.93, "mean_tensile_stress_in_plane_GPa": -3.3, "mean_bond_lengths_A": {"Al–N": 1.905, "In–N": 2.1}, "band_gap_eV": {"HSE06": 3.557, "HSE06 with spin–orbit coupling": 3.56}, "standard_errors_of_the_random_cells_mean_eV": {"valence_edge": 0.025, "conduction_edge": 0.009, "gap": 0.03}, "small_cells_HSE06_valleys_above_its_own_conduction_edge_eV": {"Γ": [0.0], "U": [1.8, 1.79, 1.79], "K": [2.21], "M": [2.65, 2.62, 2.6]}, "small_cells_r2SCAN_splitting_of_top_two_valence_bands_by_strain_and_its_low_symmetry_eV": 0.212, "small_cells_own_highest_level_above_the_valence_edge_eV": 0.071, "structure_before_relaxing": {"cell_A": [[6.364, 0.0, 0.0], [-3.182, 5.511, 0.0], [0.0, 0.0, 10.37]], "symbols": ["In", "N", "Al", "N", "Al", "N", "Al", "N", "Al", "N", "In", "N", "Al", "N", "Al", "N", "Al", "N", "Al", "N", "In", "N", "Al", "N", "Al", "N", "Al", "N", "In", "N", "Al", "N"], "positions_A": [[0.0, 1.837, 1.296], [0.0, 1.837, 3.241], [1.591, 0.919, 3.889], [1.591, 0.919, 0.648], [0.0, 1.837, 6.481], [0.0, 1.837, 8.426], [1.591, 0.919, 9.074], [1.591, 0.919, 5.833], [-1.591, 4.593, 1.296], [-1.591, 4.593, 3.241], [0.0, 3.674, 3.889], [0.0, 3.674, 0.648], [-1.591, 4.593, 6.481], [-1.591, 4.593, 8.426], [0.0, 3.674, 9.074], [0.0, 3.674, 5.833], [3.182, 1.837, 1.296], [3.182, 1.837, 3.241], [4.773, 0.919, 3.889], [4.773, 0.919, 0.648], [3.182, 1.837, 6.481], [3.182, 1.837, 8.426], [4.773, 0.919, 9.074], [4.773, 0.919, 5.833], [1.591, 4.593, 1.296], [1.591, 4.593, 3.241], [3.182, 3.674, 3.889], [3.182, 3.674, 0.648], [1.591, 4.593, 6.481], [1.591, 4.593, 8.426], [3.182, 3.674, 9.074], [3.182, 3.674, 5.833]]}, "structure_after_relaxing": {"cell_A": [[6.364, 0.0, 0.0], [-3.182, 5.511, 0.0], [0.0, 0.0, 10.408]], "symbols": ["In", "N", "Al", "N", "Al", "N", "Al", "N", "Al", "N", "In", "N", "Al", "N", "Al", "N", "Al", "N", "Al", "N", "In", "N", "Al", "N", "Al", "N", "Al", "N", "In", "N", "Al", "N"], "positions_A": [[0.014, 1.835, 1.274], [0.015, 1.711, 3.361], [1.579, 0.891, 3.894], [1.717, 0.845, 0.571], [-0.004, 1.798, 6.531], [-0.014, 1.81, 8.501], [1.592, 0.897, 9.108], [1.482, 0.834, 5.826], [-1.594, 4.614, 1.245], [-1.696, 4.683, 3.125], [-0.018, 3.708, 3.943], [-0.018, 3.819, 0.591], [-1.616, 4.593, 6.532], [-1.632, 4.587, 8.469], [-0.03, 3.68, 9.098], [-0.114, 3.601, 6.071], [3.171, 1.817, 1.283], [3.17, 1.826, 3.239], [4.784, 0.911, 3.844], [4.645, 0.863, 0.628], [3.193, 1.857, 6.5], [3.18, 1.849, 8.637], [4.755, 0.915, 9.172], [4.905, 0.982, 5.718], [1.582, 4.607, 1.238], [1.694, 4.664, 3.147], [3.198, 3.702, 3.767], [3.186, 3.665, 0.696], [1.656, 4.598, 6.568], [1.603, 4.586, 8.69], [3.189, 3.671, 9.203], [3.339, 3.761, 5.649]]}}, "second_layer": {"material": "Al0.8125Ga0.1875N", "cell": "one special quasirandom structure of 32 atoms", "unstrained_a_by_Vegards_law_A": 3.117, "mean_strain_in_plane_percent": 2.09, "strain_along_growth_axis_percent": -1.05, "mean_tensile_stress_in_plane_GPa": 9.5, "mean_bond_lengths_A": {"Al–N": 1.911, "Ga–N": 1.961}, "band_gap_eV": {"HSE06": 4.669, "HSE06 with spin–orbit coupling": 4.669}, "HSE06_valleys_above_conduction_edge_eV": {"Γ": [0.0], "U": [1.28, 1.28, 1.28], "K": [1.68], "M": [1.86, 1.84, 1.84]}, "r2SCAN_splitting_of_top_two_valence_bands_by_strain_and_the_cells_low_symmetry_eV": 0.311, "structure_before_relaxing": {"cell_A": [[6.364, 0.0, 0.0], [-3.182, 5.511, 0.0], [0.0, 0.0, 9.897]], "symbols": ["Al", "N", "Al", "N", "Al", "N", "Al", "N", "Al", "N", "Al", "N", "Al", "N", "Ga", "N", "Ga", "N", "Al", "N", "Al", "N", "Al", "N", "Ga", "N", "Al", "N", "Al", "N", "Al", "N"], "positions_A": [[0.0, 1.837, 1.237], [0.0, 1.837, 3.093], [1.591, 0.919, 3.711], [1.591, 0.919, 0.619], [0.0, 1.837, 6.185], [0.0, 1.837, 8.041], [1.591, 0.919, 8.66], [1.591, 0.919, 5.567], [-1.591, 4.593, 1.237], [-1.591, 4.593, 3.093], [0.0, 3.674, 3.711], [0.0, 3.674, 0.619], [-1.591, 4.593, 6.185], [-1.591, 4.593, 8.041], [0.0, 3.674, 8.66], [0.0, 3.674, 5.567], [3.182, 1.837, 1.237], [3.182, 1.837, 3.093], [4.773, 0.919, 3.711], [4.773, 0.919, 0.619], [3.182, 1.837, 6.185], [3.182, 1.837, 8.041], [4.773, 0.919, 8.66], [4.773, 0.919, 5.567], [1.591, 4.593, 1.237], [1.591, 4.593, 3.093], [3.182, 3.674, 3.711], [3.182, 3.674, 0.619], [1.591, 4.593, 6.185], [1.591, 4.593, 8.041], [3.182, 3.674, 8.66], [3.182, 3.674, 5.567]]}, "structure_after_relaxing": {"cell_A": [[6.364, 0.0, 0.0], [-3.182, 5.511, 0.0], [0.0, 0.0, 9.915]], "symbols": ["Al", "N", "Al", "N", "Al", "N", "Al", "N", "Al", "N", "Al", "N", "Al", "N", "Ga", "N", "Ga", "N", "Al", "N", "Al", "N", "Al", "N", "Ga", "N", "Al", "N", "Al", "N", "Al", "N"], "positions_A": [[0.001, 1.831, 1.225], [-0.001, 1.833, 3.133], [1.588, 0.917, 3.703], [1.556, 0.898, 0.632], [0.002, 1.836, 6.159], [0.003, 1.798, 8.053], [1.588, 0.917, 8.637], [1.591, 0.918, 5.602], [-1.595, 4.597, 1.225], [-1.595, 4.594, 3.133], [-0.005, 3.671, 3.698], [-0.034, 3.655, 0.688], [-1.592, 4.595, 6.159], [-1.624, 4.615, 8.053], [-0.003, 3.673, 8.639], [-0.003, 3.672, 5.603], [3.183, 1.838, 1.214], [3.183, 1.838, 3.181], [4.776, 0.922, 3.715], [4.809, 0.94, 0.608], [3.18, 1.836, 6.167], [3.178, 1.835, 8.076], [4.775, 0.92, 8.623], [4.773, 0.922, 5.612], [1.598, 4.597, 1.225], [1.594, 4.595, 3.19], [3.187, 3.675, 3.715], [3.218, 3.695, 0.608], [1.591, 4.593, 6.155], [1.622, 4.611, 8.055], [3.184, 3.675, 8.623], [3.185, 3.672, 5.612]]}}, "superlattice_before_relaxing": {"cell_A": [[6.364, 0.0, 0.0], [-3.182, 5.511, 0.0], [0.0, 0.0, 30.484]], "symbols": ["In", "N", "Al", "N", "Al", "N", "Al", "N", "Al", "N", "In", "N", "Al", "N", "Al", "N", "Al", "N", "Al", "N", "In", "N", "Al", "N", "Al", "N", "Al", "N", "In", "N", "Al", "N", "In", "N", "Al", "N", "Al", "N", "In", "N", "Al", "N", "Al", "N", "Al", "N", "Al", "N", "Al", "N", "Al", "N", "Al", "N", "Al", "N", "Al", "N", "Al", "N", "Al", "N", "Ga", "N", "Ga", "N", "Al", "N", "Al", "N", "Al", "N", "Ga", "N", "Al", "N", "Al", "N", "Al", "N", "Al", "N", "Al", "N", "Al", "N", "Al", "N", "Ga", "N", "Al", "N", "Ga", "N", "Al", "N"], "positions_A": [[0.014, 1.835, 1.274], [0.015, 1.711, 3.361], [1.579, 0.891, 3.894], [1.717, 0.845, 0.571], [-0.004, 1.798, 6.531], [-0.014, 1.81, 8.501], [1.592, 0.897, 9.108], [1.482, 0.834, 5.826], [-1.594, 4.614, 1.245], [-1.696, 4.683, 3.125], [-0.018, 3.708, 3.943], [-0.018, 3.819, 0.591], [-1.616, 4.593, 6.532], [-1.632, 4.587, 8.469], [-0.03, 3.68, 9.098], [-0.114, 3.601, 6.071], [3.171, 1.817, 1.283], [3.17, 1.826, 3.239], [4.784, 0.911, 3.844], [4.645, 0.863, 0.628], [3.193, 1.857, 6.5], [3.18, 1.849, 8.637], [4.755, 0.915, 9.172], [4.905, 0.982, 5.718], [1.582, 4.607, 1.238], [1.694, 4.664, 3.147], [3.198, 3.702, 3.767], [3.186, 3.665, 0.696], [1.656, 4.598, 6.568], [1.603, 4.586, 8.69], [3.189, 3.671, 9.203], [3.339, 3.761, 5.649], [0.014, 1.835, 11.682], [0.015, 1.711, 13.769], [1.579, 0.891, 14.302], [1.717, 0.845, 10.98], [-1.594, 4.614, 11.653], [-1.696, 4.683, 13.533], [-0.018, 3.708, 14.351], [-0.018, 3.819, 10.999], [3.171, 1.817, 11.691], [3.17, 1.826, 13.647], [4.784, 0.911, 14.252], [4.645, 0.863, 11.036], [1.582, 4.607, 11.646], [1.694, 4.664, 13.555], [3.198, 3.702, 14.175], [3.186, 3.665, 11.104], [0.001, 1.831, 16.837], [-0.001, 1.833, 18.746], [1.588, 0.917, 19.315], [1.556, 0.898, 16.244], [0.002, 1.836, 21.771], [0.003, 1.798, 23.665], [1.588, 0.917, 24.249], [1.591, 0.918, 21.214], [-1.595, 4.597, 16.837], [-1.595, 4.594, 18.746], [-0.005, 3.671, 19.31], [-0.034, 3.655, 16.3], [-1.592, 4.595, 21.771], [-1.624, 4.615, 23.665], [-0.003, 3.673, 24.251], [-0.003, 3.672, 21.215], [3.183, 1.838, 16.826], [3.183, 1.838, 18.793], [4.776, 0.922, 19.327], [4.809, 0.94, 16.22], [3.18, 1.836, 21.779], [3.178, 1.835, 23.689], [4.775, 0.92, 24.235], [4.773, 0.922, 21.224], [1.598, 4.597, 16.837], [1.594, 4.595, 18.802], [3.187, 3.675, 19.327], [3.218, 3.695, 16.22], [1.591, 4.593, 21.767], [1.622, 4.611, 23.667], [3.184, 3.675, 24.235], [3.185, 3.672, 21.224], [0.001, 1.831, 26.751], [-0.001, 1.833, 28.66], [1.588, 0.917, 29.23], [1.556, 0.898, 26.158], [-1.595, 4.597, 26.751], [-1.595, 4.594, 28.66], [-0.005, 3.671, 29.224], [-0.034, 3.655, 26.215], [3.183, 1.838, 26.74], [3.183, 1.838, 28.707], [4.776, 0.922, 29.241], [4.809, 0.94, 26.135], [1.598, 4.597, 26.752], [1.594, 4.595, 28.717], [3.187, 3.675, 29.241], [3.218, 3.695, 26.135]]}, "superlattice_after_relaxing": {"cell_A": [[6.364, 0.0, 0.0], [-3.182, 5.511, 0.0], [0.0, 0.0, 30.484]], "symbols": ["In", "N", "Al", "N", "Al", "N", "Al", "N", "Al", "N", "In", "N", "Al", "N", "Al", "N", "Al", "N", "Al", "N", "In", "N", "Al", "N", "Al", "N", "Al", "N", "In", "N", "Al", "N", "In", "N", "Al", "N", "Al", "N", "In", "N", "Al", "N", "Al", "N", "Al", "N", "Al", "N", "Al", "N", "Al", "N", "Al", "N", "Al", "N", "Al", "N", "Al", "N", "Al", "N", "Ga", "N", "Ga", "N", "Al", "N", "Al", "N", "Al", "N", "Ga", "N", "Al", "N", "Al", "N", "Al", "N", "Al", "N", "Al", "N", "Al", "N", "Al", "N", "Ga", "N", "Al", "N", "Ga", "N", "Al", "N"], "positions_A": [[0.02, 1.844, 1.271], [0.025, 1.723, 3.371], [1.589, 0.903, 3.897], [1.739, 0.866, 0.606], [0.004, 1.806, 6.534], [-0.013, 1.813, 8.514], [1.591, 0.898, 9.113], [1.488, 0.84, 5.838], [-1.582, 4.629, 1.251], [-1.689, 4.695, 3.139], [-0.008, 3.72, 3.941], [0.009, 3.84, 0.639], [-1.608, 4.6, 6.538], [-1.63, 4.589, 8.481], [-0.031, 3.68, 9.102], [-0.109, 3.607, 6.08], [3.187, 1.833, 1.296], [3.185, 1.84, 3.259], [4.798, 0.926, 3.856], [4.65, 0.869, 0.632], [3.199, 1.862, 6.504], [3.179, 1.849, 8.648], [4.755, 0.917, 9.17], [4.914, 0.99, 5.734], [1.603, 4.624, 1.263], [1.712, 4.68, 3.173], [3.211, 3.713, 3.78], [3.193, 3.678, 0.7], [1.659, 4.603, 6.569], [1.601, 4.587, 8.7], [3.189, 3.672, 9.199], [3.347, 3.767, 5.667], [0.002, 1.826, 11.688], [-0.006, 1.696, 13.794], [1.587, 0.896, 14.28], [1.709, 0.842, 10.993], [-1.607, 4.608, 11.656], [-1.722, 4.674, 13.549], [-0.011, 3.715, 14.297], [-0.025, 3.814, 11.015], [3.168, 1.818, 11.678], [3.165, 1.827, 13.635], [4.755, 0.898, 14.257], [4.639, 0.861, 11.036], [1.583, 4.606, 11.632], [1.7, 4.666, 13.542], [3.173, 3.686, 14.192], [3.182, 3.663, 11.102], [-0.01, 1.794, 16.82], [-0.011, 1.803, 18.726], [1.578, 0.906, 19.312], [1.559, 0.87, 16.197], [-0.004, 1.829, 21.765], [0.001, 1.795, 23.652], [1.584, 0.915, 24.249], [1.587, 0.912, 21.201], [-1.62, 4.585, 16.848], [-1.621, 4.585, 18.742], [-0.016, 3.654, 19.281], [-0.044, 3.643, 16.418], [-1.594, 4.587, 21.764], [-1.623, 4.613, 23.652], [-0.005, 3.668, 24.255], [-0.009, 3.663, 21.189], [3.174, 1.829, 16.792], [3.174, 1.829, 18.761], [4.767, 0.911, 19.325], [4.786, 0.912, 16.167], [3.174, 1.826, 21.784], [3.177, 1.831, 23.683], [4.776, 0.918, 24.238], [4.764, 0.915, 21.212], [1.61, 4.586, 16.846], [1.597, 4.584, 18.797], [3.177, 3.661, 19.337], [3.212, 3.687, 16.127], [1.581, 4.585, 21.763], [1.618, 4.609, 23.657], [3.183, 3.675, 24.227], [3.178, 3.661, 21.221], [0.004, 1.836, 26.771], [0.005, 1.846, 28.689], [1.62, 0.918, 29.22], [1.554, 0.903, 26.154], [-1.597, 4.599, 26.749], [-1.597, 4.598, 28.647], [0.002, 3.709, 29.233], [-0.032, 3.656, 26.213], [3.187, 1.849, 26.732], [3.191, 1.859, 28.681], [4.759, 0.924, 29.241], [4.816, 0.944, 26.132], [1.607, 4.598, 26.752], [1.61, 4.6, 28.705], [3.194, 3.681, 29.266], [3.222, 3.702, 26.114]]}, "run_times": ["r²SCAN+rVV10 relaxation of the 32-atom cell in our DFT code (32 atoms): 13 s on 16 vCPUs (AMD EPYC).", "HSE06 levels of the 32-atom cell in our DFT code (32 atoms): 23 s on 16 vCPUs (AMD EPYC).", "r²SCAN+rVV10 relaxation of a random cell of 256 atoms in our DFT code, 12 runs (256 atoms): 140 to 280 s each on 32 vCPUs (AMD EPYC, Intel Xeon).", "HSE06 levels of a random cell of 256 atoms in our DFT code, 12 runs (256 atoms): 11 to 18 s each on one H200."]}